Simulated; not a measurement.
{"formula": "VCoPt2", "space_group": "P4/mmm", "property": "orbital make-up of the electronic states", "method": {"name": "r²SCAN, with Löwdin's projections of the states", "program": "our DFT code", "known_error": "In our tests on 61 crystals, our DFT code and VASP agreed within 0.05 eV on a centre and 1 point on a share nine times in ten, but another choice of orbitals often changes a share by 10 to 60% of itself, and typically moves a centre by 0.1 eV, or by 0.3 for an early metal's d and 0.7 for a metal's p."}, "notes": ["Our DFT code projects the states on free atoms' orbitals, made orthogonal by Löwdin's method, and our own script averages over energy, so counts and shares are approximate.", "A shell's centre is the mean energy of the middle 80% of its filled states, over all its element's atoms, and its marks are the means around their 10% and 90% points. Its count includes its share of the bonds, so a formally empty shell has one too.", "Energies are from the Fermi level, and states are counted down to −12 eV, or −17 for V 3d. A shell may have gaps between its marks, so its centre is a mean and needn't be a level. Weight in a distant band can pull a mark far out, and the centre too.", "Densities of states are of both spins, and are converged to about 5%, except beside narrow peaks and in dips. Those at the Fermi level are averaged over about 0.1 eV, so beside a steep edge they take in its tail.", "The rest of the states lies in shells that aren't named, such as most elements' outer s, or in no orbital, as between the atoms. Most metals' empty p shells aren't projected on, so their neighbours' counts and shares take in part of that weight.", "These states are calculated without spin–orbit coupling, which would split Pt 5d.", "The remaining notes are on the crystal's structure and ground state.", "r²SCAN puts the magnetic metals Cr, Fe and Co too low in energy beside many of their compounds, so one that has been made can seem unstable, most of all where that element is among its competing phases.", "r²SCAN can give a metal moments that are too large, or that the real one lacks, and can choose the wrong order."], "structure": {"cell": {"a": 3.82, "c": 3.778}, "sites": [["V", "1a", 0, 0, 0], ["Co", "1c", 0.5, 0.5, 0], ["Pt", "2e", 0, 0.5, 0.5]], "relaxed_in": "r²SCAN", "starting_structure": "a calculated one from the Alexandria database"}, "values": {"filled_shells": {"V 3d": {"electrons_per_atom": 3.8, "centre_eV": -2.38, "lower_mark_eV": -5.8, "upper_mark_eV": -0.3}, "Co 3d": {"electrons_per_atom": 7.7, "centre_eV": -2.59, "lower_mark_eV": -5.0, "upper_mark_eV": -0.8}, "Pt 5d": {"electrons_per_atom": 8.9, "centre_eV": -4.32, "lower_mark_eV": -6.4, "upper_mark_eV": -1.9}}, "states_at_the_fermi_level_per_eV_per_atom": 0.69, "mean_states_per_eV_per_atom_in_ranges_from_the_fermi_level": {"−1.5 to 0 eV": 0.84, "−0.3 to 0 eV": 0.65, "0 to 0.3 eV": 0.83, "0 to 1.5 eV": 1.07}, "shares_at_the_fermi_level_percent": {"V 3d": 42, "Co 3d": 32, "Pt 5d": 19, "the rest": 8}, "states_at_the_fermi_level_per_eV_per_atom_of_its_element": {"V 3d": 1.16, "Co 3d": 0.87, "Pt 5d": 0.26}}, "ground_state": {"method": "r²SCAN", "program": "our DFT code", "energy_above_hull_meV_per_atom": 30, "magnetic_order": "ferrimagnetic"}, "notes_on_the_results": {"notes": ["Within 1.5 eV of the Fermi level the density of states, per eV and atom and averaged over about 0.1 eV, is highest (1.45) at +0.95 eV. Within 1.5 eV of the Fermi level it is lowest (0.48) at −0.60 eV."]}, "run_times": {"this_property": ["Our DFT code, r²SCAN single point with density of states (4 atoms, 9×9×9 k-mesh, 17×17×17 k-mesh for the density of states, spin-polarised): 56 s on 4 vCPUs (AMD EPYC)."]}}